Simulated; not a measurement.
{"formula": "Bi2MnTe4", "space_group": "R-3m", "property": "the electronic and static permittivities, Born charges and optical vibrations at Γ", "method": {"name": "the dielectric response, starting from the crystal as relaxed in revPBE+D3", "program": "our DFT code", "run_in": "revPBE+D3", "as_run": ["Our DFT code calculated the response to a field and the vibrations at Γ by perturbation theory in revPBE+D3, for the relaxed crystal, in its magnetic order and averaged over that order's domains. The k-mesh may be coarse for the vibrations. It wasn't refined further, since a small error in their forces would change the static permittivity by under 4%."], "by_quantity": ["birefringence: revPBE+D3, of the electrons alone, at long wavelengths; in size", "refractive index: revPBE+D3, of the electrons alone, at long wavelengths"], "in_general": "Perturbation theory gives the electronic permittivity and, except in most magnets, the Born charges. Where it can't take the ground state's functional, another stands in. Harmonic vibrations give the ions' part. Against measurements, r²SCAN's electronic permittivity was typically 5% off (HSE06's 2%), at worst 31% high or 66% low, and the top frequency 3%. Across 120 crystals, r²SCAN's static permittivity was typically 4% off below 20, and 21% above. Our DFT code gives the electrons' response and force constants. A repeat uses VASP. Our own scripts take slopes where runs give only forces or Berry phases, impose symmetry and sum rules, find the modes, and apply Gonze and Lee's formulas."}, "caution": "Some of these results are doubtful; see the notes after them.", "values": {"electronic_permittivity": 33.52, "static_permittivity": 62.7, "refractive_index": 5.79, "birefringence": 0.015, "lowest_optical_vibration_at_Γ_in_cm⁻¹": 36, "highest_vibration_at_Γ_without_the_longitudinal_shift_in_cm⁻¹": 156, "highest_vibration_at_Γ_with_the_longitudinal_shift_in_cm⁻¹": 157}, "structure": {"cell": {"a": 4.247, "c": 39.901}, "sites": [["Bi", "6c", 0, 0, 0.4233], ["Mn", "3a", 0, 0, 0], ["Te", "6c", 0, 0, 0.1345], ["Te", "6c", 0, 0, 0.2964]], "relaxed_in": "revPBE+D3", "starting_structure": "a measured one from the Crystallography Open Database"}, "notes_on_the_results": {"notes": ["Our DFT code calculated the response to a field and the vibrations at Γ by perturbation theory in revPBE+D3, for the relaxed crystal, in its magnetic order and averaged over that order's domains. The k-mesh may be coarse for the vibrations. It wasn't refined further, since a small error in their forces would change the static permittivity by under 4%.", "Electronic permittivity ε∞, with the ions held: 33.46 in the plane of a and b and 33.64 along c, with a mean of 33.52. Well below the gap and above the vibrations, the mean gives a refractive index of 5.790, and the birefringence is 0.015, with the higher index for a field along c. In revPBE+D3, whose gaps are usually too narrow, the least direct gap is only 0.44 eV, and spin–orbit coupling is left out, so the index and the figures that follow from it may be far off.", "Born charges in e, as means over directions: Bi +5.65 (principal values +4.18, +6.39 and +6.39), Mn +4.04, Te1 −2.82 (principal values −3.51, −3.51 and −1.44), Te2 −4.85.", "Static permittivity, with the ions free and the cell held: 70.2 in the plane of a and b and 47.9 along c, with a mean of 62.7. Of the 29.2 that the ions add to the mean, 11.6 comes from the vibration at 60 cm⁻¹ (kinetic energy 58% Te, 30% Bi and 12% Mn), 10.2 from that at 101 cm⁻¹ (66% Te and 26% Bi) and 2.94 from that at 134 cm⁻¹ (47% Mn, 37% Te and 16% Bi). The polar vibrations' mean frequency, weighted by what each adds and taken over inverse squares, is 78 cm⁻¹.", "Optical vibrations at Γ, without the longitudinal shift, in cm⁻¹: 36 (×2), 54, 60* (×2), 85*, 86 (×2), 101* (×2), 115 (×2), 121, 134*, 142* (×2), 153, 156*. Those marked * are infrared-active. The lowest one's kinetic energy is 71% Bi and 29% Te, and the highest one's 41% Mn, 31% Te and 28% Bi. With the field that a long polar wave brings, the highest frequency in any direction is 157 cm⁻¹, and that vibration's kinetic energy is 70% Mn and 21% Te."], "on_the_method": {"caveats": ["In revPBE+D3, whose gaps are usually too narrow, the least direct gap is only 0.44 eV, and spin–orbit coupling is left out, so the index and the figures that follow from it may be far off.", "D3's coefficients change steeply with this crystal's size, which may have given it a false cell, energy, modulus or magnetic order."]}}, "run_times": {"this_calculation": ["Our DFT code, revPBE+D3 DFPT Γ-point phonons, permittivity and Born charges with their ground state (14 atoms, 96 k-points, 1,024-point k-mesh for the field's response in a reduced basis, spin-polarised): 22 min on 32 vCPUs (AMD EPYC).", "Our DFT code, revPBE+D3 DFPT permittivity and Born charges with their ground state (14 atoms, 392 k-points, spin-polarised): 51 min on 32 vCPUs (AMD EPYC).", "Together these used 39 vCPU-hours."]}}